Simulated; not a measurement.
{"formula": "Ca3Pd4Ga4", "space_group": "I-43m", "property": "plasma frequency and Fermi velocity", "method": {"name": "r²SCAN", "program": "The DFT code and BoltzTraP2 26.3.1", "known_error": "In our tests on 28 metals, its plasma frequencies missed the measured ones by 13% in the median and were mostly too high, most of all in the magnets Fe and FeSn, at 1.7 and 2.6 times the measured."}, "notes": ["BoltzTraP2 interpolated the bands from 256 irreducible k-points. The sums over the Fermi surface are at 300 K, without spin–orbit coupling. The plasma frequency is Drude's, unscreened. All electrons are taken to have one mean free path λ, which isn't calculated. Correlations that make electrons heavier are left out."], "values": {"plasma_frequency_eV": 3.14, "rms_fermi_velocity_1e5_m_per_s": 5.8, "resistivity_times_mean_free_path_1e-16_ohm_m2": 30.3}, "structure": {"cell": {"a": 7.699}, "sites": [["Ca", "6b", 0, 0.5, 0.5], ["Pd", "8c", 0.1344, 0.1344, 0.1344], ["Ga", "8c", 0.313, 0.313, 0.313]], "relaxed_in": "r²SCAN", "starting_structure": "a calculated one from the Alexandria database"}, "ground_state": {"method": "r²SCAN", "program": "dft", "energy_above_hull_meV_per_atom": 27, "magnetic_order": "none"}, "notes_on_the_results": {"notes": ["On their own k-mesh, these sums have 0.23 states per eV and atom at the Fermi level."]}, "run_times": {"this_property": ["r²SCAN single point with band energies, 2 runs (11 atoms, 6×6×6 k-mesh): 18 s (bands at 20 k-points) and 26 s (bands at 47 k-points) on 4 vCPUs (AMD EPYC).", "r²SCAN single point with band energies, 5 runs (11 atoms, 6×6×6 k-mesh): from 12 s (bands at 104 k-points) to 47 s (bands at 320 k-points) on 16 vCPUs (AMD EPYC), summing to 2.8 min.", "BoltzTraP2, band interpolation and Boltzmann transport, 4 runs (11 atoms, 6 bands): from 3 s (47 irreducible k-points) to 5 s (256 irreducible k-points) on 4 vCPUs, summing to 17 s.", "Together these used 48 vCPU-minutes."]}}